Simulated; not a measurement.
{"formula": "La3Pd20Ge6", "space_group": "Fm-3m", "property": "orbital make-up of the electronic states", "method": {"name": "r²SCAN, with Löwdin's projections of the states", "program": "our DFT code", "known_error": "In our tests on 61 crystals, our DFT code and VASP agreed within 0.05 eV on a centre and 1 point on a share nine times in ten, but another choice of orbitals often changes a share by 10 to 60% of itself, and typically moves a centre by 0.1 eV, or by 0.3 for an early metal's d and 0.7 for a metal's p."}, "notes": ["Our DFT code projects the states on free atoms' orbitals, made orthogonal by Löwdin's method, and our own script averages over energy, so counts and shares are approximate.", "A shell's centre is the mean energy of the middle 80% of its filled states, over all its element's atoms, and its marks are the means around their 10% and 90% points. Its count includes its share of the bonds, so a formally empty shell has one too.", "Energies are from the Fermi level, and states are counted down to −12 eV, or −17 for La 5d, Ge 4s and Ge 4p. A shell may have gaps between its marks, so its centre is a mean and needn't be a level. Weight in a distant band can pull a mark far out, and the centre too.", "Densities of states are of both spins, and are converged to about 5%, except beside narrow peaks and in dips. Those at the Fermi level are averaged over about 0.1 eV, so beside a steep edge they take in its tail.", "The rest of the states lies in shells that aren't named, such as most elements' outer s, or in no orbital, as between the atoms. Most metals' empty p shells aren't projected on, so their neighbours' counts and shares take in part of that weight.", "The d shell of La is wide enough to take in part of the neighbours' states, so its weight in the filled states and at the Fermi level can be too high.", "The f shell of La is empty in the free atom, so its count is mixed in from other states, and its weight in the filled states and at the Fermi level depends much on the projection."], "values": {"filled_shells": {"La 5d": {"electrons_per_atom": 1.9, "centre_eV": -3.03, "lower_mark_eV": -5.6, "upper_mark_eV": -0.6}, "La 4f": {"electrons_per_atom": 0.2, "centre_eV": -2.64, "lower_mark_eV": -4.3, "upper_mark_eV": -0.7}, "Pd 4d": {"electrons_per_atom": 9.3, "centre_eV": -3.08, "lower_mark_eV": -4.8, "upper_mark_eV": -1.5}, "Ge 4s": {"electrons_per_atom": 1.3, "centre_eV": -9.94, "lower_mark_eV": -10.7, "upper_mark_eV": -5.0}, "Ge 4p": {"electrons_per_atom": 2.8, "centre_eV": -4.14, "lower_mark_eV": -6.0, "upper_mark_eV": -0.7}}, "states_at_the_fermi_level_per_eV_per_atom": 0.38, "mean_states_per_eV_per_atom_in_ranges_from_the_fermi_level": {"−1.5 to 0 eV": 0.58, "−0.3 to 0 eV": 0.38, "0 to 0.3 eV": 0.28, "0 to 1.5 eV": 0.35}, "shares_at_the_fermi_level_percent": {"Pd 4d": 38, "Ge 4p": 25, "La 5d": 12, "Ge 4s": 1, "La 4f": 1, "the rest": 22}, "states_at_the_fermi_level_per_eV_per_atom_of_its_element": {"La 5d": 0.45, "La 4f": 0.044, "Pd 4d": 0.21, "Ge 4s": 0.025, "Ge 4p": 0.45}}, "structure": {"cell": {"a": 12.541}, "sites": [["La", "4a", 0, 0, 0], ["La", "8c", 0.25, 0.25, 0.25], ["Pd", "32f", 0.3841, 0.3841, 0.3841], ["Pd", "48h", 0, 0.1747, 0.1747], ["Ge", "24e", 0.2675, 0, 0]], "relaxed_in": "r²SCAN", "starting_structure": "a calculated one from the Alexandria database"}, "ground_state": {"method": "r²SCAN", "program": "our DFT code", "energy_above_hull_meV_per_atom": 0, "magnetic_order": "none"}, "notes_on_the_results": {"notes": ["Within 1.5 eV of the Fermi level the density of states, per eV and atom and averaged over about 0.1 eV, is highest (1.70) at the lower end of that range. Within 1.5 eV of the Fermi level it is lowest (0.25) at +0.15 eV."]}, "run_times": {"this_property": ["Our DFT code, r²SCAN single point with density of states (29 atoms, 5×5×5 k-mesh, 9×9×9 k-mesh for the density of states): 61 s on 16 vCPUs (Intel Xeon)."]}}